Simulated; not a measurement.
{"material": "amorphous Ti₀.₉Y₀.₁O₁.₉₅ on SiGe₃", "family": "amorphous insulators on silicon, germanium and other cubic channels", "design": {"channel": "SiGe3", "host": "Ti", "guest": "Y", "share": 0.1, "nitrogen": 0}, "what": "one cell of amorphous Ti₀.₉Y₀.₁O₁.₉₅", "formula": "Ti32Y4O70", "method": "Quenched from the melt with the learned potential PET-MAD, which also gave the vibrations, and relaxed with its cell in r²SCAN (our DFT code). The gap with vibrations is from one snapshot, so its difference from the gap at rest is noisy. A gap is at Γ. It passes over one filled level for every 20 anions, and up to as many empty ones that are spread over fewer than ten atoms. The number of empty levels that are passed over is 3 in r²SCAN, 2 in HSE06, and in dielectric-dependent PBE0 2 at rest and 2 in the snapshot. So those four gaps may not all end on the same level. With 2 empty levels passed over in each, and the same filled ones, the gaps would be 3.48, 4.68, 5.26 and 4.90 eV. Our DFT code is version 0.2.0, and VASP is version 6.6.1, in our patched build r10. PET-MAD gives forces in two ways, as the gradient of its energy and by a quicker direct prediction, which needn't agree with it. This cell was quenched with the gradient, and the glasses in the method's own check against measurements with the direct forces. The optical permittivity is from r²SCAN in VASP.", "check_against_measurements": {"summary": "This method failed its check, against internal photoemission from one group on 12 channels and photoemission from seven groups on silicon. Between channels, a change in the insulator's conduction edge over the channel's valence edge was 0.68 eV off (root mean square), where 0.5 was allowed and predicting no change gives 0.70. A change of insulator was 0.69 eV off for electrons, against 0.64, and 0.87 for holes, against 0.92. Without silica, both were about twice as far off as predicting no change. Against internal photoemission, the conduction edges of insulators other than silica lay 0.5 eV too low on silicon, on average, and 0.5 eV too high on germanium. Barriers for holes were 0.7 eV too high on average, and Al₂O₃'s and HfO₂'s on silicon 0.9 to 2.3 eV too high. Nine of the alloy channels weren't compared, SiGe among them. The channel's gap, which the barrier for electrons subtracts, is unchecked, as are the density, the permittivity and the bonds.", "properties": {}}, "caveats": ["By our own rule, a cell is partly crystallised if its cations' strongest Bragg peak is over half a perfect crystal's. Glassy ones have 0.15 to 0.4 of it, and some lie between.", "The hybrid's gaps of these glasses can miss those of real films by about 2 eV either way. Silica's is 9.9 eV against a measured 8.9 (Afanas'ev and Stesmans, 2000)."], "quench_ps": 14.4, "partly_crystallised": false, "density_g_cm3": 3.51, "optical_permittivity_zz": 4.344, "gap_ev": {"r2scan": 3.529, "hse06": 4.681, "dielectric_dependent_pbe0": 5.257, "dielectric_dependent_pbe0_with_vibrations": 4.904}, "cations": {"Ti": {"anions_around": 5.188, "median_bond_angstrom": 1.891}, "Y": {"anions_around": 7.5, "median_bond_angstrom": 2.357}}, "largest_force_left_ev_angstrom": 0.04, "structure_from_learned_potential": {"lattice_angstrom": [[11.222, 0.0, 0.0], [0.0, 11.222, 0.0], [0.0, 0.0, 11.222]], "sites_fractional": [["O", 0.7851, 0.5447, 0.6341], ["O", 0.9753, 0.4475, 0.7691], ["O", 0.3661, 0.5488, 0.3583], ["O", 0.4405, 0.7459, 0.0178], ["O", 0.1227, 0.2369, 0.2693], ["O", 0.6638, 0.7567, 0.0537], ["Y", 0.3881, 0.9836, 0.4972], ["Y", 0.4314, 0.4355, 0.1952], ["Ti", 0.9416, 0.926, 0.2011], ["O", 0.4596, 0.0936, 0.6498], ["Ti", 0.7358, 0.8986, 0.6187], ["O", 0.5819, 0.4339, 0.0503], ["O", 0.6187, 0.8965, 0.4906], ["Ti", 0.8596, 0.9344, 0.9], ["Ti", 0.4813, 0.091, 0.2143], ["O", 0.819, 0.3296, 0.9018], ["Ti", 0.2042, 0.1932, 0.1362], ["O", 0.5216, 0.2535, 0.2019], ["O", 0.1585, 0.0899, 0.0091], ["O", 0.8475, 0.9017, 0.0705], ["Ti", 0.5369, 0.8057, 0.1425], ["Ti", 0.0306, 0.5472, 0.3571], ["Ti", 0.5638, 0.7587, 0.4002], ["O", 0.9987, 0.1897, 0.5198], ["O", 0.8656, 0.5544, 0.3675], ["O", 0.7959, 0.2928, 0.6671], ["Ti", 0.8374, 0.723, 0.0614], ["O", 0.4213, 0.3689, 0.8179], ["O", 0.2914, 0.3152, 0.0752], ["O", 0.0594, 0.9188, 0.5404], ["Ti", 0.1143, 0.7672, 0.5276], ["O", 0.4267, 0.8081, 0.3066], ["O", 0.6901, 0.6533, 0.4318], ["O", 0.9305, 0.7479, 0.2038], ["Y", 0.6009, 0.7343, 0.8672], ["O", 0.225, 0.108, 0.4707], ["Ti", 0.8334, 0.2101, 0.524], ["O", 0.3771, 0.8827, 0.6682], ["O", 0.6597, 0.7916, 0.6935], ["Ti", 0.3044, 0.4019, 0.9181], ["O", 0.2422, 0.3442, 0.5758], ["O", 0.9629, 0.1833, 0.7956], ["O", 0.3279, 0.3287, 0.3648], ["Ti", 0.7262, 0.4467, 0.0159], ["Ti", 0.8379, 0.6419, 0.5189], ["Ti", 0.0073, 0.3113, 0.8691], ["Ti", 0.8833, 0.1963, 0.0753], ["O", 0.809, 0.1008, 0.9587], ["O", 0.777, 0.5667, 0.1268], ["O", 0.1748, 0.2938, 0.8536], ["Ti", 0.356, 0.7176, 0.639], ["O", 0.7936, 0.0064, 0.7536], ["Ti", 0.2992, 0.6947, 0.3297], ["Ti", 0.1009, 0.0711, 0.5679], ["O", 0.0981, 0.8821, 0.1403], ["O", 0.2515, 0.6814, 0.1805], ["O", 0.4905, 0.3403, 0.5851], ["O", 0.0206, 0.9256, 0.8899], ["O", 0.0898, 0.4185, 0.4297], ["O", 0.9752, 0.6597, 0.0071], ["O", 0.7596, 0.0679, 0.5197], ["O", 0.378, 0.1515, 0.8451], ["Ti", 0.8102, 0.4451, 0.7555], ["Ti", 0.0829, 0.6912, 0.1305], ["O", 0.951, 0.0914, 0.1679], ["O", 0.6528, 0.8572, 0.2763], ["O", 0.6244, 0.2092, 0.7933], ["O", 0.1239, 0.6909, 0.3699], ["O", 0.8493, 0.8, 0.5547], ["O", 0.7801, 0.3148, 0.1372], ["Ti", 0.3238, 0.6591, 0.9402], ["Y", 0.1447, 0.5074, 0.6638], ["O", 0.5695, 0.6493, 0.2426], ["O", 0.0624, 0.5424, 0.2005], ["O", 0.4766, 0.7133, 0.5279], ["O", 0.1725, 0.0804, 0.7102], ["O", 0.3645, 0.5224, 0.0219], ["O", 0.2793, 0.9528, 0.8824], ["Ti", 0.7027, 0.9869, 0.3591], ["O", 0.3243, 0.5533, 0.5942], ["O", 0.5098, 0.0538, 0.3661], ["Ti", 0.483, 0.2453, 0.7213], ["O", 0.4106, 0.6806, 0.7957], ["Ti", 0.3704, 0.4202, 0.509], ["O", 0.0076, 0.6194, 0.5407], ["O", 0.2707, 0.804, 0.4794], ["O", 0.6922, 0.1085, 0.2444], ["O", 0.8624, 0.9496, 0.3389], ["O", 0.7223, 0.5336, 0.8685], ["Ti", 0.7025, 0.5654, 0.2841], ["Ti", 0.6801, 0.2725, 0.2603], ["Ti", 0.2213, 0.1255, 0.8554], ["Ti", 0.1523, 0.9083, 0.98], ["O", 0.2254, 0.5266, 0.848], ["Ti", 0.7807, 0.1718, 0.8062], ["O", 0.8088, 0.7861, 0.8873], ["O", 0.0126, 0.2828, 0.0325], ["O", 0.5121, 0.9648, 0.1173], ["O", 0.7766, 0.2813, 0.3964], ["O", 0.6202, 0.4305, 0.3027], ["O", 0.3181, 0.102, 0.2013], ["Ti", 0.1831, 0.2769, 0.4132], ["O", 0.1852, 0.7446, 0.9744], ["Ti", 0.4238, 0.9852, 0.7886], ["O", 0.5461, 0.9253, 0.8555], ["O", 0.1795, 0.7111, 0.6664]]}, "structure_after_r2scan": {"lattice_angstrom": [[11.294, 0.089, -0.136], [0.089, 11.251, -0.367], [-0.136, -0.367, 11.212]], "sites_fractional": [["O", 0.8004, 0.5458, 0.6344], ["O", 0.9834, 0.4426, 0.7669], ["O", 0.3453, 0.5668, 0.3139], ["O", 0.4411, 0.7439, 0.0155], ["O", 0.1287, 0.2552, 0.2717], ["O", 0.6641, 0.7525, 0.0536], ["Y", 0.3921, 0.9796, 0.5018], ["Y", 0.4439, 0.4464, 0.1861], ["Ti", 0.9362, 0.9398, 0.2004], ["O", 0.4702, 0.0738, 0.6663], ["Ti", 0.7194, 0.8963, 0.622], ["O", 0.5872, 0.4309, 0.0429], ["O", 0.6039, 0.8981, 0.4912], ["Ti", 0.8566, 0.9312, 0.8991], ["Ti", 0.4802, 0.0973, 0.2203], ["O", 0.8334, 0.334, 0.902], ["Ti", 0.2056, 0.2081, 0.1332], ["O", 0.5213, 0.2582, 0.2058], ["O", 0.1572, 0.0937, 0.009], ["O", 0.8402, 0.9101, 0.0688], ["Ti", 0.5338, 0.8084, 0.1427], ["Ti", 0.0312, 0.5423, 0.3643], ["Ti", 0.5597, 0.7538, 0.3925], ["O", 0.994, 0.1899, 0.5217], ["O", 0.8681, 0.5498, 0.3698], ["O", 0.7921, 0.2917, 0.671], ["Ti", 0.8314, 0.7308, 0.0599], ["O", 0.4224, 0.3622, 0.8266], ["O", 0.295, 0.3244, 0.0776], ["O", 0.0534, 0.922, 0.5374], ["Ti", 0.1204, 0.7762, 0.512], ["O", 0.4267, 0.8074, 0.2908], ["O", 0.6927, 0.6572, 0.4281], ["O", 0.9152, 0.7608, 0.2087], ["Y", 0.6038, 0.727, 0.8646], ["O", 0.2196, 0.1074, 0.4677], ["Ti", 0.829, 0.2071, 0.5248], ["O", 0.3784, 0.8701, 0.6648], ["O", 0.6519, 0.7849, 0.6894], ["Ti", 0.3028, 0.4032, 0.9192], ["O", 0.2368, 0.3268, 0.6029], ["O", 0.9686, 0.1828, 0.7875], ["O", 0.332, 0.3285, 0.3967], ["Ti", 0.7309, 0.4447, 0.0114], ["Ti", 0.838, 0.6461, 0.5213], ["Ti", 0.0144, 0.3125, 0.8681], ["Ti", 0.8985, 0.2063, 0.0781], ["O", 0.8267, 0.1063, 0.9586], ["O", 0.7825, 0.5664, 0.1237], ["O", 0.1786, 0.289, 0.8614], ["Ti", 0.3658, 0.7045, 0.6374], ["O", 0.7888, 0.0018, 0.7573], ["Ti", 0.2893, 0.7095, 0.305], ["Ti", 0.1005, 0.0742, 0.5662], ["O", 0.0864, 0.8897, 0.1342], ["O", 0.2264, 0.6982, 0.1545], ["O", 0.5031, 0.3033, 0.6098], ["O", 0.0143, 0.9241, 0.8858], ["O", 0.0988, 0.4264, 0.4524], ["O", 0.9762, 0.6624, 0.0142], ["O", 0.7504, 0.0698, 0.526], ["O", 0.3844, 0.1436, 0.857], ["Ti", 0.8179, 0.4459, 0.7526], ["Ti", 0.0628, 0.6826, 0.1526], ["O", 0.951, 0.104, 0.1784], ["O", 0.6504, 0.8542, 0.2801], ["O", 0.6368, 0.2068, 0.8185], ["O", 0.1117, 0.6942, 0.3524], ["O", 0.8388, 0.807, 0.5557], ["O", 0.7797, 0.3112, 0.1359], ["Ti", 0.3224, 0.6588, 0.932], ["Y", 0.1427, 0.5122, 0.6533], ["O", 0.5716, 0.6438, 0.2363], ["O", 0.0489, 0.5303, 0.2051], ["O", 0.4657, 0.7071, 0.5072], ["O", 0.1821, 0.0779, 0.7058], ["O", 0.3619, 0.5274, 0.0222], ["O", 0.2771, 0.9554, 0.8815], ["Ti", 0.6946, 0.9908, 0.3638], ["O", 0.3366, 0.5354, 0.5919], ["O", 0.5002, 0.06, 0.3717], ["Ti", 0.4927, 0.2259, 0.7481], ["O", 0.418, 0.6713, 0.7907], ["Ti", 0.3736, 0.3813, 0.5524], ["O", 0.0088, 0.6349, 0.5336], ["O", 0.2605, 0.8237, 0.4528], ["O", 0.6776, 0.1052, 0.2492], ["O", 0.8542, 0.966, 0.3372], ["O", 0.725, 0.5305, 0.8677], ["Ti", 0.7091, 0.5654, 0.2781], ["Ti", 0.6815, 0.2707, 0.2579], ["Ti", 0.2267, 0.1185, 0.8588], ["Ti", 0.1462, 0.9076, 0.9802], ["O", 0.2302, 0.5251, 0.8391], ["Ti", 0.7922, 0.171, 0.8093], ["O", 0.8075, 0.7806, 0.8869], ["O", 0.0244, 0.2893, 0.0357], ["O", 0.5085, 0.9643, 0.1217], ["O", 0.7742, 0.2792, 0.3997], ["O", 0.6301, 0.4336, 0.2997], ["O", 0.3191, 0.1173, 0.1969], ["Ti", 0.184, 0.276, 0.4222], ["O", 0.1938, 0.7572, 0.9373], ["Ti", 0.4229, 0.9726, 0.7956], ["O", 0.5448, 0.916, 0.8658], ["O", 0.1971, 0.7089, 0.6419]]}, "run_times": ["r²SCAN and HSE06 on the channel's crystal in our DFT code (8 atoms): 227 s on 16 vCPUs (AMD EPYC).", "melt and quench of the insulator on the channel with PET-MAD, 10 runs (225 atoms): 812 to 1,504 s each on 16 vCPUs (AMD EPYC, Intel Xeon).", "r²SCAN relaxation of the stack in our DFT code, 10 runs (225 atoms): 201 to 910 s each on 16 vCPUs (AMD EPYC, Intel Xeon).", "melt, quench and vibrations of the glass with PET-MAD, on its energy's gradient, 6 runs (106 atoms): 2,043 to 2,252 s each on 4 vCPUs (Intel Xeon).", "r²SCAN relaxation of the glass in our DFT code, 6 runs (106 atoms): 168 to 491 s each on 16 vCPUs (AMD EPYC, Intel Xeon).", "levels of the glass in our DFT code, once with HSE06 and twice with dielectric-dependent PBE0, 6 runs (106 atoms): 276 to 435 s each on 16 vCPUs (AMD EPYC)."]}